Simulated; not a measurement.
{"formula": "BaSrAl4O8", "space_group": "Imm2", "property": "band gap", "method": {"name": "HSE06, without phonons or spin–orbit coupling, but for the values that name the coupling", "program": "dft"}, "notes": ["Coordinates of k are in the reciprocal axes of the conventional cell."], "values": {"band_gap_eV": 6.13, "gap_type": "indirect", "valence_top_at": "zone-boundary point k = (0, 0.5, 0.5)", "conduction_bottom_at": "Γ", "least_direct_gap_eV": 6.43, "least_direct_gap_at": "Γ", "band_gap_with_spin_orbit_eV": 6.13}, "structure": {"cell": {"a": 8.35, "b": 9.113, "c": 5.086}, "sites": [["Ba", "2a", 0, 0, 0], ["Sr", "2b", 0, 0.5, 0.45], ["Al", "8e", 0.203, 0.3329, 0.9679], ["O", "4c", 0.2134, 0, 0.5761], ["O", "4d", 0, 0.3289, 0.052], ["O", "8e", 0.217, 0.3227, 0.623]], "relaxed_in": "r²SCAN", "starting_structure": "a calculated one, made by putting other elements into a structure from the Materials Project or the Crystallography Open Database and relaxing it with the learned potential PET-OMat"}, "ground_state": {"method": "r²SCAN", "program": "dft", "energy_above_hull_meV_per_atom": 0, "band_gap_eV": 5.13, "magnetic_order": "none"}, "notes_on_the_results": {"notes": ["Spin–orbit coupling doesn't change the gap in r²SCAN on this structure, and so is taken not to change HSE06's."], "on_the_method": {"known_error": "In our tests on 19 crystals other than halides to which it gave over 6 eV, HSE06 missed the measured gap, mostly an edge of absorption, by 0.65 eV on average, and was usually too narrow."}}, "run_times": {"this_property": ["HSE06 single point (14 atoms, 32 k-points): 13 s on 16 vCPUs (AMD EPYC).", "r²SCAN+SOC single point with band energies (14 atoms, 45 k-points, with a search for the band edges over many further k-points): 28 s on 16 vCPUs (AMD EPYC).", "Together these used 11 vCPU-minutes.", "Of these, the runs added for a study of the band edges with spin–orbit coupling (methods run: r²SCAN+SOC) used 7.5 vCPU-minutes.", "A calculation may also rest on runs that weren't added for it."]}}